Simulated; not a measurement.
{"formula": "CaSc2O4", "space_group": "Fd-3m", "property": "Bader charges", "method": {"name": "r²SCAN, with Bader's analysis of the density", "program": "our DFT code", "known_error": "In our tests on over 100 crystals, our DFT code's and VASP's mean charges of an element differed by 0.01 e in the median, and by about 0.3 e at most, in perchlorates, where our DFT code's match a calculation with all the electrons."}, "notes": ["A Bader charge is not an oxidation state: in a salt it's usually smaller, and in an alloy it also counts how the atoms share the space.", "Our own script averages the atoms' charges, and gives any maximum of the density on a bond between two like atoms of a non-metal or metalloid to those atoms.", "The remaining notes are on the crystal's structure and ground state.", "The gap in r²SCAN is typically 20 to 30% too narrow, by our tests."], "structure": {"origin_choice": 2, "cell": {"a": 9.068}, "sites": [["Ca", "8a", 0.125, 0.125, 0.125], ["Sc", "16d", 0.5, 0.5, 0.5], ["O", "32e", 0.2662, 0.2662, 0.2662]], "relaxed_in": "r²SCAN", "starting_structure": "a calculated one from the Open Quantum Materials Database"}, "values": {"mean_charges_e": {"Ca": 1.57, "Sc": 2.08, "O": -1.43}, "mean_basin_volumes_Å3": {"Ca": 13.4, "Sc": 8.5, "O": 15.7}}, "ground_state": {"method": "r²SCAN", "program": "our DFT code", "energy_above_hull_meV_per_atom": 25, "magnetic_order": "none"}, "notes_on_the_results": {"notes": ["The remaining notes are on the crystal's structure and ground state.", "The crystal lies 25 meV per atom above another structure of this formula, a measured one (COD 1528585) in space group Pnma."]}, "run_times": {"this_property": ["Our DFT code, r²SCAN single point with Bader charges (14 atoms, 6×6×6 k-mesh): 6 s on 4 vCPUs (AMD EPYC)."]}}